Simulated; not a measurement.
{"step": "SiBrI* → SiI* + Br*", "face": "ZrSi₂(021)", "about": "Part of a network of reactions for the thermal atomic layer deposition of ZrSi2 on itself. The slab was cut from the crystal at rev-vdW-DF2's lattice (a = 3.698, b = 14.789, c = 3.674 Å), and is 8.9 Å thick, with its lowest 56% of atoms held and Si outermost. In rev-vdW-DF2 it had the lowest surface energy, by only 2.8%, of 36 endings of 9 low-index faces that aren't polar, each in its smallest cell, at chemical potentials midway between those of the film's equilibria with its two neighbouring solids. In rev-vdW-DF2's tests of this slab with Cl, CO and an adatom, a finer k-mesh than the energies' moved an energy of adsorption by up to 0.02 eV (1.3%), a wider cell (where the site was the same) by 0.03 eV (2.3%), and more held layers by 0.10 eV (7.1%), where the percentages are of those energies' mean size. By rev-vdW-DF2's static energies this ending would take up more Si even at the film's Si-poor limit, so a lone fragment here binds to a face that would probably be partly covered.", "method": "Plane-wave PAW DFT in our DFT code. rev-vdW-DF2 made the structures and vibrations, from starts that learned potentials proposed, and r²SCAN+rVV10, optB88-vdW and RPBE are single points on those structures. optB88-vdW is close kin to rev-vdW-DF2, so their agreement shows little, and RPBE has no dispersion, so it binds large fragments too weakly. A star marks what is adsorbed. Each fragment is alone in its cell on a clean face, where a film that grows is crowded and rough. Energies are electronic, with no zero-point energy unless they say so. The slab is Zr18Si36, with its lowest 30 atoms held, in a cell of 0.92 nm² by 25 Å, with a dipole correction. Its k-mesh is 2×2 shifted for structures and 3×3 for energies, which are extrapolated from a Gaussian smearing of 0.2 eV. Each energy had a search for lower electronic states. rev-vdW-DF2's also tested for a magnet, and the other methods have spin only where it found one. Wavenumbers are with the slab held still, so by the reduced mass the stretch of a bond to one of its atoms is too low, by up to about half where that atom is much the lighter. Reactants and products are each at their lowest found, and apart, from runs that aren't among those timed here. Atoms count as bonded within 1.22 times the sum of their covalent radii plus 0.1 Å, and hollows of different stacking aren't told apart.", "search": "The learned potential PET-MAD began 18 scans and 40 guesses with the bonds half made, and refined the lowest, which it also tried at 24 other places. Another learned potential climbed from 32 copies of the lowest tops. DFT tried 4 of the lowest paths, and a lower one may exist. Moves between sites and conformers are taken to be faster than the step. One calculator jumped between all these structures, which is the likely cause of any warning on its trajectory's energy.", "known_errors": ["Against 15 barriers of small molecules on Ru, Rh, Ir and NiAl, derived from measurements (three are those of functionals that match molecular beams, one of them RPBE), the mean absolute error was 0.41 eV (46% of the mean size) in rev-vdW-DF2, 0.50 (55%) in r²SCAN+rVV10, 0.35 (39%) in optB88-vdW and 0.16 (18%) in RPBE. On average rev-vdW-DF2 put the 7 from the gas 0.56 eV (77%) too low, the 5 splittings on the surface 0.29 eV (31%) too low and the 3 recombinations 0.28 eV (22%) too high. In rev-vdW-DF2, 29 differences between them of over 0.2 eV (0.87 on average) were 58% off, and 86% had the right sign. So rev-vdW-DF2 missed our pass mark (0.2 eV and 25%, with differences under 50% off and 85% right in sign). RPBE met it. Trends between faces are barely tested. No measured case had a halogen, a precursor or a large ligand, or was on Mo or a silicide.", "A random 162 steps were searched again on PET-MAD alone, about three times as hard and from another seed. In rev-vdW-DF2 its top was over 0.1 eV lower (about 14% of a typical barrier) in 24, and that much higher in 11. Only 10 of the lower ones were converged saddles that lead to the products, and those were at most 0.5 eV lower.", "As a test of the program alone, VASP made r²SCAN+rVV10 single points on the same structures for 1099 steps of smaller fragments without spin. Its barriers differed from our DFT code's by a mean 0.004 eV (0.6% of their mean size), and by at most 0.03."], "outcome": "The top is a saddle that was converged on DFT's forces, with a negative curvature along its mode. DFT relaxations from its two sides gave the structures before and after it. Those could stop at 0.05 eV/Å, so either may be a shelf and no true minimum.", "top_above_the_reactants_eV": {"rev-vdW-DF2": 0.1, "r²SCAN+rVV10": 0.27, "optB88-vdW": 0.16, "RPBE": 0.31, "range": "0.21 eV, 100% of their mean size (0.17 eV without RPBE)"}, "reaction_energy_eV": {"rev-vdW-DF2": -0.97, "r²SCAN+rVV10": -1.03, "optB88-vdW": -0.89, "RPBE": -0.94, "range": "0.14 eV, 15% of their mean size (0.14 eV without RPBE)", "signs": "agree"}, "rates": {"about": "By transition-state theory, at kT/h over the highest in free energy of the top and the two sides, with no tunnelling, diffusion or count of equivalent paths. Where two fragments meet, a constant is per site, and is to be multiplied by both coverages. The adsorbate's atoms vibrate harmonically on a rigid slab, with imaginary modes and those under 50 cm⁻¹ raised to that, which understates the entropy of what is loosely bound.", "°C": [200, 300, 400], "forward": {"rev-vdW-DF2_zero_point_change_to_the_top_eV": -0.01, "rev-vdW-DF2_prefactor_over_the_top_at_300_°C_per_s": "1.8e+12", "log10_rate_constant_per_s": {"rev-vdW-DF2": [11.3, 11.5, 11.6], "r²SCAN+rVV10": [9.5, 10.0, 10.3], "optB88-vdW": [10.7, 11.0, 11.2], "RPBE": [9.1, 9.7, 10.1], "range": [2.2, 1.8, 1.5], "range_without_RPBE": [1.8, 1.5, 1.3]}}, "backward": {"rev-vdW-DF2_zero_point_change_to_the_top_eV": -0.01, "rev-vdW-DF2_prefactor_over_the_top_at_300_°C_per_s": "3.6e+12", "log10_rate_constant_per_s": {"rev-vdW-DF2": [1.2, 3.2, 4.6], "r²SCAN+rVV10": [-1.2, 1.2, 2.9], "optB88-vdW": [1.5, 3.4, 4.8], "RPBE": [-0.6, 1.7, 3.3], "range": [2.7, 2.2, 1.9], "range_without_RPBE": [2.7, 2.2, 1.9]}}}, "in_rev-vdW-DF2": {"apart": {"SiBrI*": "Si to 2 Si and 1 Zr", "Br*": "Br to 1 Si and 1 Zr", "SiI*": "Si to 3 Si and 2 Zr"}, "along_the_path": {"before": {"eV_against_the_top_on_the_structures_mesh": -0.1, "parting_Br1–Si2_Å": 2.57, "bonded": "Br to 1 Zr; Si to 3 Si and 2 Zr; I to 1 Zr"}, "top": {"eV_against_the_top_on_the_structures_mesh": 0.0, "parting_Br1–Si2_Å": 3.13, "bonded": "Br to 1 Zr; Si to 3 Si and 2 Zr"}, "after": {"eV_against_the_top_on_the_structures_mesh": -0.69, "parting_Br1–Si2_Å": 4.12, "bonded": "Br to 1 Si and 2 Zr; Si to 3 Si and 2 Zr"}}, "at_the_top": {"bonds_to_the_slab_Å": {"Br1–Zr(s)": [2.77], "Si2–Si(s)": [2.38, 2.45, 2.71], "Si2–Zr(s)": [2.86, 2.93]}, "own_bonds_Å": {"Si2–I3": 2.58}, "bader_charge_e": -0.82, "bader_charges_e": {"Br1": -0.56, "Si2": 0.12, "I3": -0.38}, "work_function_eV": {"clean": 4.95, "with_it": 5.21}, "d_band_centre_of_the_bonded_atoms_when_clean_eV": 1.3, "largest_move_of_a_slab_atom_Å": 0.21, "wavenumbers_cm-1": "25i 25 43 50 85 133 191 261 313", "structure_Å": "Br1 0.00 0.00 1.71; Si2 2.54 1.46 0.61; I3 2.38 3.12 2.57; Zr(s) 0.13 0.81 -0.93; Si(s) 2.73 1.22 -2.09; Zr(s) 2.11 3.79 -1.00; Si(s) 2.45 -0.73 -0.48; Si(s) 4.46 2.27 -0.54"}}, "run_times": ["a search for a fragment's poses with the learned potential PET-MAD (57 atoms): 217 s on 16 vCPUs (Intel Xeon).", "a search for a step's saddles with the learned potential PET-MAD (57 atoms): 477 s on 16 vCPUs (AMD EPYC).", "rev-vdW-DF2 search for a saddle and its ends in our DFT code, with the learned potential PET-MAD choosing the steps, 2 runs (57 atoms): 268 to 478 s each on 16 vCPUs (AMD EPYC).", "rev-vdW-DF2 relaxation of a slab in our DFT code (54 atoms): 18 s on 16 vCPUs (AMD EPYC).", "rev-vdW-DF2 single point on a slab in our DFT code, with a search for lower electronic states, 3 runs (54 to 57 atoms): 11 to 101 s each on 16 vCPUs (AMD EPYC).", "r²SCAN+rVV10 single point on a slab in our DFT code, with a search for lower electronic states, 2 runs (54 to 57 atoms): 55 to 105 s each on 16 vCPUs (AMD EPYC, Intel Xeon).", "optB88-vdW single point on a slab in our DFT code, with a search for lower electronic states, 2 runs (54 to 57 atoms): 50 to 53 s each on 16 vCPUs (Intel Xeon).", "RPBE single point on a slab in our DFT code, with a search for lower electronic states, 2 runs (54 to 57 atoms): 16 to 23 s each on 16 vCPUs (AMD EPYC).", "searches for saddles and their ends with a learned potential, and not DFT (57 atoms): 12 s on one shared H100.", "rev-vdW-DF2 force constants of an adsorbate by finite differences in our DFT code (57 atoms): 136 s on 16 vCPUs (AMD EPYC)."]}